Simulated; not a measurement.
{"formula": "Sr3Ti2O5F4", "space_group": "I4/mmm", "property": "elastic stiffness", "method": {"name": "r²SCAN, from the stresses under small strains with the atoms relaxed, at 0 K", "program": "dft", "known_error": "In our tests of r²SCAN on semiconductors and insulators without moments, the bulk modulus was typically 6% from the measured one (167 crystals), and the shear modulus 4%, mostly too high (57)."}, "notes": ["The remaining notes are on the crystal's structure and ground state.", "The gap in r²SCAN is typically 20 to 30% too narrow, by our tests."], "caution": "Some of these results are doubtful; see the notes after them.", "structure": {"cell": {"a": 3.889, "c": 23.202}, "sites": [["Sr", "2a", 0, 0, 0], ["Sr", "4e", 0, 0, 0.186], ["Ti", "4e", 0, 0, 0.4174], ["O", "2b", 0, 0, 0.5], ["O", "8g", 0, 0.5, 0.0845], ["F", "4d", 0, 0.5, 0.25], ["F", "4e", 0, 0, 0.3329]], "relaxed_in": "r²SCAN", "starting_structure": "a calculated one from the Open Quantum Materials Database"}, "values": {"bulk_modulus_GPa": null, "shear_modulus_GPa": null, "young_modulus_GPa": null, "poisson_ratio": null, "elastically_stable": null, "elastic_constants_GPa": null, "density_g_per_cm3": 4.87}, "ground_state": {"method": "r²SCAN", "program": "dft", "energy_above_hull_meV_per_atom": 53, "magnetic_order": "none"}, "notes_on_the_results": {"notes": ["Two cells with opposite strains lie on average 0.59 meV per atom lower than they would if their stress were linear in the strain, so the stresses give no reliable elastic constants. That happens where the structure is a shallow saddle at 0 K, so that a small strain of either sign tips its atoms off their places.", "A linear fit to the stresses all the same gives, in GPa, C₁₁ = 275, C₁₂ = 74.4, C₁₃ = 70.0, C₃₃ = 141, C₄₄ = 54.9, C₆₆ = 85.3 (atoms relaxed under strains of about 1%, x along a and y in the plane of a and b). Hill's mean of those gives a bulk modulus of 118 GPa and a shear modulus of 67.9 GPa. These numbers may be far off, and don't count as results."]}, "run_times": {"this_property": ["r²SCAN relaxation in a fixed cell for the elastic constants, 4 runs (14 atoms, 128 k-points): from 14 s (5 steps) to 22 s (9 steps) on 16 vCPUs (AMD EPYC), summing to 70 s.", "r²SCAN relaxation in a fixed cell for the elastic constants (14 atoms, 128 k-points, 2 steps): 14 s on 4 vCPUs (AMD EPYC).", "Together these used 20 vCPU-minutes."]}}